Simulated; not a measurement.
{"material": "amorphous As₃₁Ge₁₃Se₅₆", "nominal_atomic_percent": {"As": 31.0, "Ge": 13.0, "Se": 56.0}, "how_its_cells_were_made": "A learned potential (a NEP) cooled 6 melts of about 100 atoms (starting temperature 1200 K) at 0.7 K/ps, under 0.3 GPa, and another, PET-MAD, annealed them. VASP, in r²SCAN+rVV10 without spin, then relaxed each glass's atoms and volume at 0 K. The melts were cooled under a load, which was chosen to bring six trial glasses near their measured densities. So fast a quench leaves more disorder than a real glass has, and the composition may really crystallise or unmix.", "cell": "Number 6 of 6. One cell's values scatter about the glass's.", "atoms_in_the_cell": {"As": 32, "Ge": 13, "Se": 57}, "structure": {"method": "A learned potential's quench, last relaxed in r²SCAN+rVV10 by our DFT code.", "cubic_cell_side_angstrom": 14.5, "positions_angstrom": {"As": [[3.63, 8.33, 10.22], [0.28, 3.87, 11.45], [3.85, 14.22, 2.73], [9.45, 3.47, 10.87], [7.15, 8.8, 1.13], [0.85, 0.36, 0.93], [12.09, 3.53, 8.07], [2.27, 5.09, 1.48], [4.23, 7.83, 2.71], [4.66, 6.59, 6.55], [3.66, 8.36, 0.29], [5.1, 5.38, 8.73], [6.32, 2.98, 6.16], [9.77, 0.46, 0.6], [13.65, 4.52, 0.14], [6.68, 7.4, 3.17], [1.7, 13.02, 2.33], [10.48, 7.88, 8.96], [11.44, 6.36, 5.81], [10.22, 3.97, 1.42], [8.31, 12.18, 13.83], [10.1, 6.84, 11.24], [13.16, 13.33, 5.02], [6.1, 0.5, 14.09], [7.22, 6.64, 14.34], [1.46, 7.27, 0.56], [11.97, 3.89, 5.59], [8.46, 12.79, 9.95], [1.82, 13.67, 13.39], [13.4, 9.54, 11.7], [0.64, 2.41, 7.03], [7.64, 1.57, 1.24]], "Ge": [[1.13, 7.12, 12.62], [12.83, 9.78, 4.49], [5.68, 10.78, 9.78], [1.16, 0.85, 5.18], [11.96, 11.99, 10.2], [10.6, 7.47, 2.34], [5.41, 0.05, 9.96], [13.1, 9.6, 7.55], [3.24, 2.23, 9.58], [14.03, 12.75, 13.31], [7.08, 12.8, 5.01], [5.67, 10.03, 5.39], [8.82, 0.88, 4.43]], "Se": [[9.47, 9.35, 1.4], [13.7, 10.46, 13.89], [10.49, 12.98, 8.67], [0.83, 3.08, 13.65], [7.01, 5.39, 1.9], [12.87, 7.65, 8.88], [0.14, 4.37, 2.34], [6.96, 4.04, 8.2], [6.43, 8.22, 6.77], [13.09, 1.34, 7.62], [12.68, 13.72, 11.6], [12.03, 2.78, 0.32], [13.04, 11.71, 3.17], [10.1, 2.41, 8.79], [8.57, 3.07, 5.32], [11.04, 10.14, 11.37], [3.62, 10.24, 8.72], [3.18, 4.07, 8.07], [5.36, 12.6, 11.32], [6.7, 0.17, 3.57], [13.21, 7.3, 12.61], [11.16, 9.95, 6.2], [10.73, 6.11, 0.4], [7.69, 10.88, 8.58], [11.4, 4.82, 11.32], [4.05, 1.15, 0.8], [13.82, 0.77, 3.69], [2.62, 11.95, 0.38], [2.1, 9.2, 11.9], [4.84, 6.54, 13.74], [9.68, 12.67, 1.27], [9.89, 5.95, 7.6], [9.61, 6.38, 4.18], [2.59, 6.34, 3.54], [8.14, 5.56, 10.72], [1.09, 1.84, 10.46], [3.19, 1.54, 4.22], [7.48, 0.21, 8.85], [5.75, 8.91, 11.24], [8.49, 3.36, 14.28], [6.13, 12.73, 0.31], [12.84, 8.02, 2.86], [13.83, 11.48, 8.8], [9.15, 13.53, 5.89], [5.43, 4.95, 5.0], [2.01, 5.52, 11.07], [0.24, 9.31, 5.87], [8.79, 14.21, 12.71], [4.94, 2.04, 11.22], [10.63, 1.13, 3.0], [13.14, 13.92, 0.66], [14.36, 4.34, 5.77], [7.55, 10.65, 4.11], [3.72, 9.75, 4.01], [3.64, 0.23, 8.36], [0.93, 13.1, 5.93], [5.09, 12.19, 6.24]]}}, "density": {"method": "The volume that VASP's r²SCAN+rVV10 gave after the learned potential's quench.", "known_error": "It was about 4% under the measured density in 32 chalcogenide glasses and films.", "g_per_cm3": 4.27}, "thermal_conductivity": {"method": "Calculated by the harmonic theory of Allen and Feldman, in r²SCAN+rVV10 without spin, by our plane-wave PAW DFT code. That relaxed the cell's atoms again at its volume, to 0.003 eV/Å, and found its force constants by perturbation theory, at 300 eV and Γ. They were interpolated to 4×4×4 wavevectors, with the long-ranged forces of the Born charges. A mode's diffusivity sums its couplings to the others by the heat flux, and we gave that sum's delta function a Gaussian's standard deviation of 0.39 meV, which is four spacings of the lower half of the modes. The modes have Bose–Einstein statistics, and the structure is frozen at every temperature. Anharmonicity, the long free paths of sound waves, any electrons' heat and a film's interfaces are left out.", "known_error": "It usually reads low, and it failed its check on changes. For about 35 chalcogenide glasses and films at room temperature, it gave a median of about 0.75 of the measured value, and 0.6 to 1.15 for eight in ten. Most bulk selenides read about 0.7, as did Ge₂Sb₂Te₅, the best-measured film, while one laboratory's films and two Te-rich glasses mostly read high. It followed the changes among bulk Ge–Ga–Se glasses, but among like tellurides it did worse than assuming none. Other temperatures are unchecked, and many such glasses soften or crystallise below 600 K.", "at_300_k_w_per_m_k": 0.151, "along_x_y_and_z_at_300_k_w_per_m_k": [0.151, 0.159, 0.142], "by_temperature_w_per_m_k": {"100 K": 0.134, "150 K": 0.143, "200 K": 0.147, "250 K": 0.149, "300 K": 0.151, "400 K": 0.152, "500 K": 0.152, "600 K": 0.153}}, "dielectric_response": {"method": "Perturbation theory in r²SCAN+rVV10 by our DFT code, on one shifted k-point, with the ions' part from the harmonic modes at Γ. One soft mode can dominate that part in a cell.", "known_error": "These weren't checked against measurements, and defect levels in a quenched cell's gap can inflate them. In 99 chalcogenide cells the electronic constant was a median 6% above that of a method in VASP, and the static one 9%.", "electronic_dielectric_constant": 7.55, "static_dielectric_constant": 10.5, "mean_born_charges_e": {"As": 1.17, "Ge": 2.44, "Se": -1.22}}, "run_times": ["r²SCAN+rVV10 relaxation, perturbation theory with a field and Allen–Feldman sums in our DFT code (102 atoms): 1,166 s on 16 vCPUs (AMD EPYC)."]}